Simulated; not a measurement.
{"formula": "NaCu2O2", "space_group": "Pnma", "property": "phonon spectrum", "method": {"name": "harmonic phonons by finite displacements in r²SCAN", "program": "The DFT code for the forces and phonopy 4.13 for the interpolation, with our own scripts for the force constants and sums", "known_error": "In our tests of r²SCAN on magnetic insulators, mostly with a U, the highest optical frequency at Γ, without any longitudinal shift, was typically 1% from the measured one and at worst 35% (17 crystals), and the entropy, which lacks the spins' part, up to 22% too low (4)."}, "notes": ["The force constants are from frozen waves at 8 distinct wavevectors, on a superlattice that is at least 11 Å across.", "In its magnetic state the force constants repeat in a cell 2 times the primitive one, in which modes are counted.", "The LO–TO splitting is from Born charges and ε∞ found by perturbation theory with PBEsol+U, on the crystal as relaxed in PBEsol+U, with a U of 7 eV on Cu, so the longitudinal modes and the highest frequency are less sure than the rest.", "The modes are counted in a larger cell than the crystal's primitive one, and each wave holds several of the crystal's own. So Γ, the zone's boundary and a wave that doubles the cell are here the larger cell's, and no frequency counts as the crystal's value at one of those.", "The sums over the modes are given whether or not the crystal survives to each temperature, and leave out anharmonicity, thermal expansion and the spins' part.", "An instability between the calculated wavevectors could be missed, as could a weak one to a uniform strain.", "The Debye temperature is that of a Debye spectrum with the same mean frequency, and can lie far from the usual one, which rests on the sound waves.", "Wavevectors q are in the reciprocal axes of the conventional cell.", "The remaining notes are on the crystal's structure and ground state.", "r²SCAN can choose the wrong magnetic order, or give one to a crystal that really has none."], "caution": "The crystal's structure or ground state is in some doubt; see the notes after the results.", "values": {"has_imaginary_modes": false, "highest_frequency_cm-1": 632, "dispersion_in_the_larger_cell_cm-1": {"(ζ, 0, 0)": {"ζ = 0": [0, 0, 0, 44, 47, 58, 63, 65, 84, 96, 97, 98, 98, 101, 101, 102, 105, "…", 573, 573, 576, 586, 627], "ζ = 1/4*": [29, 43, 57, 59, 64, 69, 78, 87, 90, 93, 98, 98, 101, 102, 102, "…", 572, 573, 584, 588, 620], "ζ = 1/2": [61, 61, 72, 72, 78, 78, 82, 82, 88, 88, 99, 99, 100, 100, 103, 103, 112, 112, 112, 112, 133, 133, 134, 134, 134, 134, 140, 140, 148, 148, "…", 516, 516, 535, 535, 571, 571, 571, 571, 578, 578, 605, 605]}, "(0, ζ, 0)": {"ζ = 0": [0, 0, 0, 44, 47, 58, 63, 65, 84, 96, 97, 98, 98, 101, 101, 102, 105, "…", 573, 573, 576, 586, 627], "ζ = 1/8*": [33, 46, 62, 62, 80, 82, 83, 93, 96, 97, 99, 102, 102, 103, 103, 107, "…", 571, 575, 583, 587, 618], "ζ = 1/4": [66, 66, 80, 80, 88, 88, 92, 92, 96, 96, 97, 97, 101, 101, 107, 107, 109, 109, 110, 110, 124, 124, 126, 126, 135, 135, 144, 144, 144, 144, "…", 533, 533, 567, 567, 573, 573, 576, 576, 603, 603]}, "(0, 0, ζ)": {"ζ = 0": [0, 0, 0, 44, 47, 58, 63, 65, 84, 97, 97, 98, 98, 101, 101, 102, 105, "…", 573, 573, 576, 627, 632], "ζ = 1/4*": [13, 14, 25, 38, 41, 56, 69, 69, 82, 89, 97, 98, 98, 101, 101, "…", 573, 573, 575, 628, 631], "ζ = 1/2": [26, 26, 27, 27, 47, 47, 77, 77, 78, 78, 99, 99, 99, 99, 101, 101, 104, 104, 117, 117, 121, 121, 122, 122, 124, 124, 138, 138, 144, 144, "…", 551, 551, 569, 569, 572, 572, 573, 573, 629, 629]}}, "density_of_states": {"bin_width_cm-1": 40, "percent_of_modes": [0, 3, 15, 9, 14, 9, 8, 2, 2, 4, 2, 10, 13, 2, 6, 1]}, "mean_frequency_cm-1": 292, "mean_frequency_by_element_cm-1": {"Na": 220, "Cu": 186, "O": 434}, "debye_temperature_of_the_mean_frequency_K": 561, "widest_gap_cm-1": 14, "branch_groups": [{"branches": 80, "range_cm-1": [0, 410], "kinetic_energy_percent": {"Cu": 54, "Na": 30, "O": 17}}, {"branches": 32, "range_cm-1": [424, 554], "kinetic_energy_percent": {"O": 90}}, {"branches": 8, "range_cm-1": [566, 632], "kinetic_energy_percent": {"O": 71, "Cu": 29}}], "zero_point_energy_meV_per_atom": 54.4, "vibrational_free_energy_meV_per_atom": {"50 K": 54, "100 K": 52, "200 K": 40, "298 K": 20, "600 K": -80, "1000 K": -270}, "vibrational_entropy_J_per_K_mol_atoms": {"50 K": 1.7, "100 K": 6.5, "200 K": 15.9, "298 K": 23.5, "600 K": 39.2, "1000 K": 51.5}, "isochoric_heat_capacity_J_per_K_mol_atoms": {"50 K": 4.0, "100 K": 10.0, "200 K": 17.2, "298 K": 20.6, "600 K": 23.7, "1000 K": 24.5}, "isochoric_specific_heat_at_298_K_J_per_g_K": 0.565, "mean_on_site_force_constant_N_per_m": {"Na": 70, "Cu": 194, "O": 193}, "rms_displacement_along_one_axis_at_298_K_Å": {"Na": 0.101, "Cu": 0.093, "O": 0.089}, "rms_displacement_along_one_axis_at_0_K_Å": {"Na": 0.061, "Cu": 0.045, "O": 0.056}, "rms_displacement_by_axis_at_298_K_Å": {"Na": {"a": 0.094, "b": 0.093, "c": 0.114}, "Cu": {"a": 0.094, "b": 0.087, "c": 0.096}, "O": {"a": 0.085, "b": 0.081, "c": 0.1}}}, "structure": {"cell": {"a": 6.137, "b": 2.929, "c": 13.158}, "sites": [["Na", "4c", 0.154, 0.25, 0.0767], ["Cu", "4c", 0.1057, 0.25, 0.7575], ["Cu", "4c", 0.1405, 0.25, 0.3877], ["O", "4c", 0.0714, 0.25, 0.6193], ["O", "4c", 0.1424, 0.25, 0.8971]], "relaxed_in": "r²SCAN", "starting_structure": "a calculated one from the Materials Project"}, "ground_state": {"method": "r²SCAN", "program": "dft", "energy_above_hull_meV_per_atom": 0, "magnetic_order": "antiferromagnetic"}, "notes_on_the_results": {"notes": ["At Γ the optical modes are at 44, 47, 58, 63, 65, 84, 96, 97, 98, 98, 101, 101, 102, 105, 105, 110, 116, 121, 121, 122, 122, 124, 124, 139, 139, 143, 147, 147, 149, 149, 149, 156, 159, 160, 164, 178 (×2), 185, 185, 185, 188, 194, 195, 196, 196, 203 (×2), 206, 209 (×2), 212, 214, 220, 225 (×2), 226, 226, 254, 254, 257, 257, 266, 267, 285, 285, 297 (×2), 300 (×2), 305, 307, 322, 322, 338, 339, 352, 352, 437, 439, 452, 453, 454, 460, 460, 463, 464, 466, 471, 471, 478, 481, 482, 482 (×2), 485, 497, 498, 499, 501, 501, 504, 505, 506, 512, 512, 513, 525, 548, 554, 567, 569 (×2), 573, 573, 576, 586 and 627 cm⁻¹. That is without the field of a longitudinal wave, with which the highest is 632 cm⁻¹.", "On the zone's boundary, where a wave doubles the cell, the lowest mode at each point is 26 cm⁻¹ at q = (0, 0, 1/2), 59 cm⁻¹ at q = (1/2, 0, 1/2), 61 cm⁻¹ at q = (1/2, 0, 0), 66 cm⁻¹ at q = (0, 1/4, 0), 73 cm⁻¹ at q = (0, 1/4, 1/2), 83 cm⁻¹ at q = (1/2, 1/4, 1/2) and 84 cm⁻¹ at q = (1/2, 1/4, 0). The softest has 71% of its kinetic energy on Cu, 17% on O and 12% on Na, and moves the atoms mostly along a.", "The forces are those of its calculated antiferromagnetic order at 0 K.", "The dispersion's lines are in the reciprocal axes of the conventional cell, and run from Γ up to the wave that doubles the cell in which modes are counted, so each point also has the modes that are folded onto it. A point with * is interpolated, which is least sure for the lowest branches, and can make a real mode imaginary. At ζ = 0 the longitudinal modes have their shift for that direction. The moments make some equivalent directions unlike. Each line is only one of those, and its indices don't say which. Only the lowest and the highest modes are listed, and … stands for the rest.", "The remaining notes are on the crystal's structure and ground state.", "A non-collinear magnetic order, of which none was calculated, is likely to be lower.", "Without a U, the gap in r²SCAN of a compound with moments on an open d shell can be several times too narrow."]}, "run_times": {"this_property": ["r²SCAN single point, 115 runs (spin-polarised): from 5.9 min (80 atoms, 64 k-points) to 39 min (160 atoms, 32 k-points) on 16 vCPUs (Intel Xeon), summing to 27 h.", "r²SCAN single point, 159 runs (160 atoms, 32 k-points, spin-polarised): 6.0 to 27 min each on 32 vCPUs, summing to 39 h.", "PBEsol+U single point, 3 runs (80 atoms, spin-polarised): from 24 s (12 k-points) to 78 s (48 k-points) on 16 vCPUs (AMD EPYC), summing to 2.1 min.", "PBEsol+U search for the lowest filling of the orbitals (80 atoms, 4 k-points, spin-polarised, light settings): 85 s on 4 vCPUs (AMD EPYC).", "PBEsol+U relaxation (80 atoms, 12 k-points, spin-polarised, 8 steps): 75 s on 16 vCPUs (AMD EPYC).", "PBEsol+U single point with band energies, 2 runs (80 atoms, 48 k-points, spin-polarised): 2.3 min (bands at 16 k-points) and 3.9 min (bands at 49 k-points) on 16 vCPUs (AMD EPYC).", "PBEsol+U DFPT permittivity and Born charges with their ground state (80 atoms, 18 k-points, further k-points of its own for the field's response, spin-polarised): 19 min on 16 vCPUs (Intel Xeon).", "phonopy, phonon spectrum and thermal properties from given force constants (40 atoms): 12 s on 4 vCPUs (AMD EPYC).", "phonopy, phonon density of states from given force constants (40 atoms): 5 s on 4 vCPUs (AMD EPYC).", "phonopy, phonon dispersion from given force constants (40 atoms): 2 s on 4 vCPUs (AMD EPYC).", "Together these used 1690 vCPU-hours."]}}